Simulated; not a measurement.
{"formula": "C22H22Cl2S2", "space_group": "P-1", "property": "relaxed structure and formation energy", "method": {"name": "r²SCAN+rVV10", "program": "dft", "known_error": "On molecular and organic crystals with hydrogen in our tests, none with a Hubbard U, it put 14 formation energies 0.1 eV per atom below their measured enthalpies, and made volumes 5% too small, on average. Its competing phases and elements may have used any of our builds. Put on one zero, their energies agreed within 0.13 meV per atom in nine of ten, but about one magnetic run in fifty ended in another state."}, "notes": ["A learned potential took the relaxation's first steps, and DFT finished it. No distortion of lower symmetry was looked for, except any that an order of spins or orbitals brings, so the crystal may be unstable against one.", "The hull is built from a list of measured and predicted phases of these elements, in the same method. Most of those were relaxed by a learned potential and then loosely by DFT, which in a few left the potential's cell as it was.", "The formation energy leaves out zero-point energy, which matters with so much hydrogen.", "The cohesive energy is relative to free atoms, and not to free molecules.", "An organic compound can lie far above the hull and still keep, since its bonds change only over high barriers.", "The groups are judged by their atoms' distances, and leave out bonds to metals.", "A label such as C1 counts that element's sites, in the structure's order.", "The formation energy is relative to graphite, H₂ molecules, orthorhombic S₈ and Cl₂ molecules.", "Our list of phases has no other structure of this formula, so none was compared.", "In a crystal of molecules, the gap in r²SCAN+rVV10 was typically 35 to 45% narrower than by G₀W₀ in our tests."], "structure": {"cell": {"a": 5.223, "b": 7.706, "c": 11.87, "alpha": 100.67, "beta": 91.72, "gamma": 102.82}, "sites": [["C", "2i", 0.0732, 0.4991, 0.2976], ["C", "2i", 0.0654, 0.3753, 0.7189], ["C", "2i", 0.2332, 0.7203, 0.4593], ["C", "2i", 0.2492, 0.5477, 0.3997], ["C", "2i", 0.3003, 0.9205, 0.101], ["C", "2i", 0.2611, 0.3881, 0.8159], ["C", "2i", 0.3806, 0.8053, 0.563], ["C", "2i", 0.4257, 0.7583, 0.0887], ["C", "2i", 0.387, 0.2264, 0.8073], ["C", "2i", 0.4248, 0.4558, 0.4467], ["C", "2i", 0.4525, 0.2821, 0.3915], ["H", "2i", 0.1656, 0.9123, 0.027], ["H", "2i", 0.1899, 0.9297, 0.1777], ["H", "2i", 0.165, 0.4063, 0.8969], ["H", "2i", 0.2736, 0.632, 0.0787], ["H", "2i", 0.2341, 0.1005, 0.7985], ["H", "2i", 0.3389, 0.2158, 0.3117], ["H", "2i", 0.3628, 0.9383, 0.6062], ["H", "2i", 0.4509, 0.047, 0.1106], ["H", "2i", 0.4148, 0.513, 0.8213], ["H", "2i", 0.5333, 0.7475, 0.0108], ["H", "2i", 0.5054, 0.7857, 0.2705], ["S", "2i", 0.0149, 0.8122, 0.391], ["Cl", "2i", -0.0225, 0.699, 0.8056]], "relaxed_in": "r²SCAN+rVV10", "before_relaxation": {"source": "a measured one from the Crystallography Open Database", "space_group": "P-1", "cell": {"a": 5.291, "b": 7.714, "c": 12.239, "alpha": 99.62, "beta": 94.43, "gamma": 102.38}, "sites": [["C", "2i", 0.0546, 0.4962, 0.3029], ["C", "2i", 0.0849, 0.3792, 0.7144], ["C", "2i", 0.2289, 0.717, 0.4574], ["C", "2i", 0.2402, 0.5465, 0.4026], ["C", "2i", 0.2732, 0.9136, 0.0979], ["C", "2i", 0.2885, 0.3938, 0.8102], ["C", "2i", 0.3867, 0.8048, 0.5584], ["C", "2i", 0.397, 0.7507, 0.091], ["C", "2i", 0.4116, 0.2321, 0.8058], ["C", "2i", 0.4203, 0.4548, 0.4487], ["C", "2i", 0.444, 0.2804, 0.3973], ["H", "2i", 0.1543, 0.8989, 0.0319], ["H", "2i", 0.1806, 0.9222, 0.1623], ["H", "2i", 0.2099, 0.4101, 0.8791], ["H", "2i", 0.2613, 0.6413, 0.0838], ["H", "2i", 0.2753, 0.1232, 0.7992], ["H", "2i", 0.3396, 0.2232, 0.331], ["H", "2i", 0.3741, 0.9187, 0.5936], ["H", "2i", 0.407, 0.0218, 0.1039], ["H", "2i", 0.4251, 0.501, 0.8123], ["H", "2i", 0.4877, 0.7409, 0.0251], ["H", "2i", 0.4978, 0.7796, 0.26], ["S", "2i", 0.005, 0.8094, 0.3901], ["Cl", "2i", 0.004, 0.7036, 0.7951]]}}, "values": {"formation_energy_eV_per_atom": -0.078, "energy_above_hull_meV_per_atom": 108, "cohesive_energy_eV_per_atom": 4.87, "band_gap_eV": 2.65, "gap_is_direct": false, "least_direct_gap_eV": 2.79, "density_g_per_cm3": 1.53, "volume_Å3_per_atom": 9.51, "magnetic_order": "none", "covalent_groups_of_non_metals_per_formula_unit": {"C22H22Cl2S2": 1}, "dimensions_of_bonding": 0, "is_polar": false, "nearest_neighbours_Å": {"C–H": 1.08, "C–C": 1.37, "C–S": 1.72, "C–Cl": 1.73}, "neighbours": {"C1": "2 C at 1.37 and 1.44 Å (116° apart) and 1 Cl at 1.73 Å", "C2 and C3": "2 C at 1.37 to 1.49 Å (123 to 128° apart) and 1 S at 1.72 Å", "C4 and C10": "3 C at 1.41 to 1.44 Å", "C5": "3 H at 1.09 Å and 1 C at 1.52 Å", "C6, C8 and C9": "2 H at 1.10 Å (105 to 107° apart) and 2 C at 1.49 to 1.52 Å (C–C–C 111 to 115°)", "C7 and C11": "1 H at 1.08 Å and 2 C at 1.37 to 1.42 Å (C–C–C 119 to 122°)", "H1, H2, H3, H4, H5, H6, H7, H8, H9, H10 and H11": "1 C at 1.08 to 1.10 Å", "S": "2 C at 1.72 Å (92° apart)", "Cl": "1 C at 1.73 Å"}, "lowest_mixture_of_other_formulas": [{"formula": "CH4", "space_group": "I-43m", "share_of_atoms": 0.521, "formation_energy_eV_per_atom": -0.258, "structure_is_from": "the Materials Project"}, {"formula": "C", "share_of_atoms": 0.354}, {"formula": "HCl", "space_group": "Cmc2_1", "share_of_atoms": 0.083, "formation_energy_eV_per_atom": -0.632, "structure_is_from": "the Materials Project"}, {"formula": "S", "share_of_atoms": 0.042}], "energy_above_that_mixture_meV_per_atom": 108}, "measured": ["Measured at 120 K: a = 5.291 Å, b = 7.714 Å, c = 12.239 Å, α = 99.62°, β = 94.43° and γ = 102.38° (Journal of Organic Chemistry, 2013; COD 4028129). The relaxed volume is 4.4% smaller. In the measured cell, the relaxed fractional coordinates put every atom but H within 0.20 Å of its measured place, and every H within 0.34 Å. A measured place of H is often rough, above all where it was found with X-rays, which hardly see H and put it too near the atom that it is bonded to.", "Measured: volume 9.95 Å³/atom (120 K, diffraction).", "Measured: volume 10.00 Å³/atom (100 K, diffraction)."], "notes_on_the_results": {"notes": ["The strongest bonds, judged by their lengths, form separate C₂₂H₂₂S₂Cl₂ groups, and the shortest contact between those is H–H at 2.21 Å. Between atoms other than H it is C–C at 3.44 Å.", "No moments survive from a start with parallel spins.", "The band gap is indirect, from a point near k = (−0.26, 0.54, 0.28) to the zone-boundary point k = (0.5, 0, −0.5). The least direct gap lies at a point near k = (0.36, 0.22, −0.3). Here k is in the reciprocal axes of the conventional cell."]}, "run_times": {"relaxation_and_ground_state": ["The learned potential PET-MAD, first guess at the structure, which DFT may not use (48 atoms): 30 s on 4 vCPUs (AMD EPYC).", "r²SCAN+rVV10 single point (48 atoms, 24 k-points, spin-polarised): 12 s on 16 vCPUs (AMD EPYC).", "r²SCAN+rVV10 relaxation, 3 runs (48 atoms): from 9 s (24 k-points, 2 steps) to 33 s (24 k-points, 14 steps) on 16 vCPUs (AMD EPYC), summing to 61 s.", "r²SCAN+rVV10 single point with band energies, 3 runs (48 atoms, 24 k-points): from 10 s (bands at 45 k-points) to 19 s (bands at 111 k-points) on 16 vCPUs (AMD EPYC), summing to 44 s.", "Together these used 33 vCPU-minutes."]}}